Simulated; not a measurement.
{"formula": "Li3Mg5PbSb3", "space_group": "R3m", "property": "Mössbauer parameters", "of": {"nucleus": "121Sb"}, "method": {"name": "r²SCAN+rVV10", "program": "dft", "known_error": "In our tests its isomer shifts missed 16 measured ones by 0.5 mm/s on average, and its quadrupole couplings missed 83 measured ones of various elements, three of them Sb's, by 10% in the median."}, "notes": ["The parameters are for atoms at rest. Velocities are for the γ ray of 37.13 keV. The coupling is eQVzz, for the ground level's tabulated quadrupole moment Q of −543 mb (Stone, IAEA, INDC(NDS)-0833, 2021). A site's number counts its element's sites in the structure's order.", "The isomer shift is against InSb, from the density at the nucleus by a straight line that is fitted to the measured shifts of 16 sites. In our tests that line put InSb itself at +0.47 mm/s, and not at zero. How well it ranks similar crystals hasn't been tested.", "Spin–orbit coupling is left out, which can move the gradients at and beside Pb and Sb. In our tests it moved some heavy elements' by next to nothing, and Bi's in Bi₂Se₃ by over half.", "The remaining notes are on the crystal's structure and ground state.", "Without spin–orbit coupling, the gap in r²SCAN+rVV10 of a compound of Pb, Bi or Po can be far wider than the real one, as it is in PbTe and Bi₂Te₃.", "With spin–orbit coupling a gap in r²SCAN+rVV10 is usually too narrow, so it needn't be nearer the real one than the gap without."], "values": {"sites": {"Sb1": {"isomer_shift_mm_per_s": 1.85, "quadrupole_coupling_mm_per_s": 0.58, "Vzz_1e21_V_per_m2": -1.33, "asymmetry": 0, "Vzz_axis": "along c (along its bonds to Li and Mg)"}, "Sb2": {"isomer_shift_mm_per_s": 1.87, "quadrupole_coupling_mm_per_s": 0.64, "Vzz_1e21_V_per_m2": -1.46, "asymmetry": 0, "Vzz_axis": "along c (along its bonds to Li and Mg)"}, "Sb3": {"isomer_shift_mm_per_s": 1.76, "quadrupole_coupling_mm_per_s": -0.76, "Vzz_1e21_V_per_m2": 1.74, "asymmetry": 0, "Vzz_axis": "along c (towards a neighbouring Mg)"}}, "mean_isomer_shift_mm_per_s": 1.83}, "structure": {"cell": {"a": 4.716, "c": 46.178}, "sites": [["Li", "3a", 0, 0, 0], ["Li", "3a", 0, 0, 0.2507], ["Li", "3a", 0, 0, 0.5014], ["Mg", "3a", 0, 0, 0.1259], ["Mg", "3a", 0, 0, 0.3743], ["Mg", "3a", 0, 0, 0.6255], ["Mg", "3a", 0, 0, 0.7499], ["Mg", "3a", 0, 0, 0.8766], ["Pb", "3a", 0, 0, 0.0628], ["Sb", "3a", 0, 0, 0.3121], ["Sb", "3a", 0, 0, 0.563], ["Sb", "3a", 0, 0, 0.8142]], "relaxed_in": "r²SCAN+rVV10", "starting_structure": "a calculated one, made by putting other elements into a structure from the Materials Project or the Crystallography Open Database and relaxing it with the learned potential PET-OMat"}, "ground_state": {"method": "r²SCAN+rVV10", "program": "dft", "energy_above_hull_meV_per_atom": 8, "magnetic_order": "none"}, "notes_on_the_results": {"notes": ["By Löwdin's projections, Sb1's valence shell holds 1.72 s and 4.99 p electrons, of which the p orbital along the axis of Vzz holds 1.67 electrons, and the two across it 1.66 each on average; Sb2's valence shell holds 1.72 s and 4.99 p electrons, of which the p orbital along the axis of Vzz holds 1.67 electrons, and the two across it 1.66 each on average; Sb3's valence shell holds 1.74 s and 5.00 p electrons, of which the p orbital along the axis of Vzz holds 1.66 electrons, and the two across it 1.67 each on average. These counts move charge from anions to cations, so they compare only between sites with like neighbours, and to about 0.03 electron. In our tests an imbalance of under 0.2 electron followed the gradient poorly. In a few test crystals an s electron was worth about −19 mm/s of shift, and a p electron +1."]}, "run_times": {"this_property": ["r²SCAN+rVV10 single point with electric field gradients (12 atoms, 128 k-points): 26 s on 4 vCPUs (Intel Xeon).", "r²SCAN+rVV10 single point (12 atoms, 128 k-points): 32 s on 4 vCPUs (Intel Xeon).", "Together these used 3.9 vCPU-minutes."]}}